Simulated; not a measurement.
{"formula": "Zr3Au5", "space_group": "P4/mmm", "property": "orbital make-up of the electronic states", "method": {"name": "r²SCAN, with Löwdin's projections of the states", "program": "our DFT code", "known_error": "In our tests on 61 crystals, our DFT code and VASP agreed within 0.05 eV on a centre and 1 point on a share nine times in ten, but another choice of orbitals often changes a share by 10 to 60% of itself, and typically moves a centre by 0.1 eV, or by 0.3 for an early metal's d and 0.7 for a metal's p."}, "notes": ["Our DFT code projects the states on free atoms' orbitals, made orthogonal by Löwdin's method, and our own script averages over energy, so counts and shares are approximate.", "A shell's centre is the mean energy of the middle 80% of its filled states, over all its element's atoms, and its marks are the means around their 10% and 90% points. Its count includes its share of the bonds, so a formally empty shell has one too.", "Energies are from the Fermi level, and states are counted down to −12 eV, or −17 for Zr 4d. A shell may have gaps between its marks, so its centre is a mean and needn't be a level. Weight in a distant band can pull a mark far out, and the centre too.", "Densities of states are of both spins, and are converged to about 5%, except beside narrow peaks and in dips. Those at the Fermi level are averaged over about 0.1 eV, so beside a steep edge they take in its tail.", "The rest of the states lies in shells that aren't named, such as most elements' outer s, or in no orbital, as between the atoms. Most metals' empty p shells aren't projected on, so their neighbours' counts and shares take in part of that weight.", "These states are calculated without spin–orbit coupling, which would split Au 5d."], "caution": "The crystal's structure or ground state is in some doubt; see the notes after the results.", "values": {"filled_shells": {"Zr 4d": {"electrons_per_atom": 3.1, "centre_eV": -2.72, "lower_mark_eV": -6.5, "upper_mark_eV": -0.3}, "Au 5d": {"electrons_per_atom": 9.5, "centre_eV": -5.32, "lower_mark_eV": -6.7, "upper_mark_eV": -3.9}}, "states_at_the_fermi_level_per_eV_per_atom": 0.47, "mean_states_per_eV_per_atom_in_ranges_from_the_fermi_level": {"−1.5 to 0 eV": 0.5, "−0.3 to 0 eV": 0.53, "0 to 0.3 eV": 0.48, "0 to 1.5 eV": 0.78}, "shares_at_the_fermi_level_percent": {"Zr 4d": 74, "Au 5d": 11, "the rest": 15}, "states_at_the_fermi_level_per_eV_per_atom_of_its_element": {"Zr 4d": 0.94, "Au 5d": 0.083}}, "structure": {"cell": {"a": 3.555, "c": 12.084}, "sites": [["Zr", "1a", 0, 0, 0], ["Zr", "2h", 0.5, 0.5, 0.3648], ["Au", "1b", 0, 0, 0.5], ["Au", "2g", 0, 0, 0.2446], ["Au", "2h", 0.5, 0.5, 0.1223]], "relaxed_in": "r²SCAN", "starting_structure": "a calculated one from the Alexandria database"}, "ground_state": {"method": "r²SCAN", "program": "our DFT code", "energy_above_hull_meV_per_atom": 37, "magnetic_order": "ferrimagnetic", "kind_of_order_is_decided_in_this_method": false}, "notes_on_the_results": {"notes": ["Within 1.5 eV of the Fermi level the density of states, per eV and atom and averaged over about 0.1 eV, is highest (1.07) at +1.10 eV. Within 1.5 eV of the Fermi level it is lowest (0.36) at the lower end of that range.", "The remaining notes are on the crystal's structure and ground state.", "The magnetic order is undecided, since the lowest states are too close to rank with confidence. DFT often gives a metal weak moments that the real one lacks, so this one's may not be real."]}, "run_times": {"this_property": ["Our DFT code, r²SCAN single point with density of states (8 atoms, 300 k-points, 2,166-point k-mesh for the density of states, spin-polarised): 35 s on 16 vCPUs (AMD EPYC)."]}}